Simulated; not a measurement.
{"material": "amorphous SiO₂/largely crystalline HfO₂ with an oxide layer of 75% Zr and 25% B", "family": "dipole layers between amorphous silica and largely crystalline hafnia", "design": {"dopant": "B", "codopant": "Zr", "share": 75}, "added_cations_1e14_per_cm2": {"B": 1.81, "Zr": 5.44}, "method": "Learned potentials made this structure. NEP89 quenched the two films, and PET-MAD relaxed them, and then, with every mass set to 25 u, melted the middle of the stack at 5000 K, held it at 3200 K for 4.5 ps, cooled it to 1400 K in 9 ps and then to 100 K, and relaxed it. r²SCAN at 500 eV (PAW, Γ point, dipole correction) then relaxed it for up to 12 steps, towards 0.12 eV/Å. Atoms tagged 0 stayed where the potentials put them, and those tagged 2 moved as one body. The undoped stacks' and crystalline oxides' values were calculated beforehand in the DFT code, with the same PAW files. A threshold shift is the vacuum step of a blank, which is the same stack with a layer of HfO₂, less this stack's.", "check_against_measurements": "This method missed its check: for six elements, differences between mean shifts were 0.32 V off, where 0.25 was allowed and predicting no change gives 0.44. That supports a large change's direction, and not its size. The other quantities are unchecked. No measured shift was compared for B. No measured shift was compared for Zr.", "limits": "There is no silicon channel, gate metal or fixed charge, and the layer was put at the interface by hand. The potentials have no explicit long-range electrostatics. PET-MAD's energies favour large dipoles more than r²SCAN's do, so it probably exaggerates differences between layers. The slab's free faces can set its gap. The melt's height is fixed by an assumed volume for each oxide, which the added thickness mostly repeats.", "note": "This is one small glass. Its step scatters from glass to glass by 0.6 to 1.2 V, depending on the layer, so only the mean of many is a prediction. A state's shares are as the DFT code divides it among the atoms, and another division would give other shares.", "zero_of_the_shifts": "The blank only adds HfO₂ to HfO₂, which should shift nothing, yet its vacuum step lies 0.26 ± 0.05 V from that of the stack with no layer, for an unknown cause. So the zero of these shifts is unsure by about that much, and those from the blank were mostly more negative than the measured ones. This layer's mean shift is negative from the blank and positive from the stack with no layer, so the calculation doesn't show which way it moves a threshold.", "threshold_shift_of_all_cells_V": {"mean": -0.106, "standard_error": 0.074, "cells": 128, "mean_from_the_stack_with_no_layer": 0.158}, "r2SCAN": {"vacuum_step_hafnia_less_silica_eV": -0.627, "slab_gap_eV": 3.656, "highest_filled_state_shares": {"O": 0.94, "Si": 0.0, "Hf": 0.05, "Zr": 0.0, "B": 0.0}, "lowest_empty_state_shares": {"O": 0.33, "Si": 0.03, "Hf": 0.06, "Zr": 0.57, "B": 0.01}, "threshold_shift_V": -1.227, "largest_force_left_eV_per_angstrom": 0.117, "dopants": {"B": {"effective_coordination_number": 2.5, "oxygen_bond_angstrom": 1.313, "share_of_its_oxygens_on_Si": 0.0, "share_of_its_oxygens_on_Hf": 0.8}, "Zr": {"effective_coordination_number": 5.05, "oxygen_bond_angstrom": 2.073, "share_of_its_oxygens_on_Si": 0.36, "share_of_its_oxygens_on_Hf": 0.6}}, "Si_O_Si_bridges": 42, "oxygens_on_one_Si": 12, "O_O_bonds": 0}, "structure_from_the_learned_potentials": {"cell_angstrom": [10.5, 10.5, 29.0], "elements": "O O O O O O O O O O Si O O Si O Si O Si Si Si O O Si O Si Si O O O O O O O O O Si Si Si Si O O O O Si Si Si Si O O O O O O Si O Si Si Si O Si Si O O O Si O O O O O O O Hf O O Hf O O O Hf Hf O Hf O Hf Hf Hf Hf O Hf O O Hf O O O Hf Hf Hf O O O O O O O O O O O O Hf Hf O Hf Hf O O O Hf O O Hf O O O O O Hf O O O O O O Hf O O Hf O O O O Hf O O Zr B O O Zr O O O O O Zr Zr O B O Zr O O O Zr O", "tags": "00000010100110011001011100111000000101111111001101010010101110101011111111121122221111221121212211222221111222121122121111112121212212212211222211111111111111111111111", "positions_angstrom": [[5.554, 1.892, 6.175], [6.562, 4.452, 5.667], [10.26, 9.547, 7.613], [0.335, 1.472, 8.731], [4.855, 10.169, 7.54], [3.696, 0.195, 5.199], [8.796, 4.643, 12.282], [0.95, 10.071, 5.286], [9.915, 0.134, 12.092], [6.982, 8.707, 7.641], [5.445, 3.518, 6.47], [9.144, 7.256, 12.922], [4.714, 0.908, 11.362], [2.313, 3.588, 6.103], [0.058, 5.784, 7.878], [4.685, 6.358, 9.449], [0.702, 5.724, 12.644], [0.138, 5.9, 6.264], [1.889, 1.726, 8.335], [5.199, 8.276, 13.749], [4.656, 7.613, 8.445], [1.546, 7.091, 9.494], [9.143, 5.864, 16.444], [7.762, 3.897, 9.933], [2.177, 0.62, 5.659], [10.296, 10.442, 8.941], [6.253, 4.215, 12.209], [1.214, 8.586, 12.422], [8.199, 2.173, 11.703], [8.821, 9.131, 5.582], [3.919, 3.954, 6.012], [5.776, 3.847, 8.059], [0.394, 7.495, 5.914], [2.238, 0.575, 7.268], [6.264, 9.827, 5.399], [5.685, 10.106, 11.364], [7.304, 8.705, 6.027], [3.185, 1.464, 11.196], [0.315, 6.023, 9.426], [6.884, 1.655, 15.426], [8.853, 0.254, 9.713], [6.134, 5.819, 9.793], [3.742, 6.439, 10.847], [2.535, 5.847, 9.897], [7.601, 5.665, 6.11], [6.919, 4.729, 8.863], [8.565, 0.628, 11.29], [5.053, 8.986, 12.31], [7.612, 5.646, 7.732], [3.581, 5.352, 8.749], [9.173, 5.46, 5.663], [10.328, 1.325, 14.994], [2.057, 3.175, 7.651], [10.387, 9.056, 6.07], [0.723, 9.691, 10.031], [5.102, 0.3, 6.056], [5.601, 5.081, 13.482], [5.566, 8.991, 8.405], [1.29, 4.808, 10.133], [0.865, 9.931, 11.635], [7.684, 3.704, 11.566], [7.103, 7.134, 5.572], [3.97, 4.823, 13.763], [1.957, 2.213, 5.237], [9.639, 5.983, 12.063], [1.336, 4.87, 5.753], [5.786, 9.491, 9.887], [7.855, 6.812, 16.113], [3.055, 2.892, 11.94], [9.612, 6.303, 10.45], [2.864, 1.618, 9.614], [7.227, 10.365, 11.807], [4.414, 2.784, 18.327], [4.953, 9.717, 20.022], [4.739, 6.902, 20.141], [1.342, 7.218, 22.268], [3.955, 6.677, 17.274], [8.909, 7.257, 20.066], [8.342, 5.853, 23.744], [10.092, 4.553, 23.373], [4.845, 1.969, 22.272], [4.845, 5.85, 23.741], [9.704, 5.296, 19.812], [10.489, 1.486, 17.603], [10.232, 0.834, 19.594], [2.989, 8.455, 16.472], [6.59, 9.802, 23.37], [6.595, 4.557, 23.371], [5.7, 6.726, 13.424], [6.471, 0.625, 19.648], [6.591, 8.33, 21.979], [0.145, 3.71, 19.02], [1.342, 1.968, 22.273], [1.198, 6.727, 19.966], [1.341, 8.658, 23.794], [8.34, 0.6, 23.748], [5.373, 8.256, 18.596], [10.404, 8.102, 18.948], [10.09, 9.804, 23.372], [3.093, 3.079, 21.987], [10.093, 3.08, 21.985], [8.339, 8.659, 23.791], [4.846, 3.41, 23.798], [2.126, 0.048, 16.338], [0.992, 9.548, 19.924], [2.259, 6.864, 15.25], [3.126, 8.418, 18.715], [4.839, 0.6, 23.743], [10.092, 8.329, 21.981], [3.092, 8.331, 21.981], [5.942, 1.412, 17.772], [8.342, 7.218, 22.266], [3.011, 6.199, 19.181], [4.629, 3.674, 16.42], [4.841, 7.218, 22.267], [3.094, 4.553, 23.374], [1.519, 1.528, 20.163], [1.343, 5.849, 23.742], [3.887, 8.559, 14.596], [6.221, 5.254, 19.656], [6.618, 6.7, 18.476], [0.895, 8.486, 17.136], [10.384, 10.19, 16.465], [4.162, 4.51, 19.375], [8.343, 3.41, 23.798], [8.332, 1.448, 20.082], [10.09, 5.801, 21.786], [2.096, 0.468, 11.871], [8.342, 1.967, 22.273], [4.938, 1.921, 20.142], [1.342, 3.407, 23.801], [3.085, 0.552, 21.787], [9.551, 9.825, 18.364], [3.092, 5.802, 21.787], [10.088, 0.551, 21.788], [2.906, 10.223, 19.904], [4.842, 8.658, 23.794], [6.59, 0.552, 21.787], [0.821, 7.409, 13.987], [3.397, 0.733, 18.234], [1.339, 0.599, 23.746], [6.594, 5.802, 21.784], [6.595, 3.08, 21.984], [3.091, 9.805, 23.372], [10.065, 6.316, 15.196], [8.41, 9.752, 16.016], [3.257, 5.118, 15.992], [2.587, 1.033, 17.159], [2.434, 2.391, 17.094], [6.914, 9.624, 18.348], [0.59, 3.42, 17.186], [10.312, 8.955, 14.733], [6.498, 8.961, 14.528], [0.498, 2.713, 13.014], [8.036, 4.5, 20.08], [4.87, 9.243, 16.848], [8.376, 8.105, 14.723], [6.776, 3.403, 16.277], [9.845, 6.221, 17.884], [0.131, 1.963, 13.963], [2.075, 4.947, 17.638], [6.53, 10.407, 16.395], [6.321, 3.797, 18.243], [1.71, 4.066, 15.064], [8.943, 4.221, 16.494], [2.053, 4.12, 13.103], [6.478, 4.63, 14.751]]}, "structure_after_r2SCAN": {"cell_angstrom": [10.5, 10.5, 29.0], "elements": "O O O O O O O O O O Si O O Si O Si O Si Si Si O O Si O Si Si O O O O O O O O O Si Si Si Si O O O O Si Si Si Si O O O O O O Si O Si Si Si O Si Si O O O Si O O O O O O O Hf O O Hf O O O Hf Hf O Hf O Hf Hf Hf Hf O Hf O O Hf O O O Hf Hf Hf O O O O O O O O O O O O Hf Hf O Hf Hf O O O Hf O O Hf O O O O O Hf O O O O O O Hf O O Hf O O O O Hf O O Zr B O O Zr O O O O O Zr Zr O B O Zr O O O Zr O", "tags": "00000010100110011001011100111000000101111111001101010010101110101011111111121122221111221121212211222221111222121122121111112121212212212211222211111111111111111111111", "positions_angstrom": [[5.554, 1.892, 6.175], [6.562, 4.452, 5.667], [10.26, 9.547, 7.613], [0.335, 1.472, 8.731], [4.855, 10.169, 7.54], [3.696, 0.195, 5.199], [8.798, 4.544, 12.276], [0.95, 10.071, 5.286], [9.946, 0.02, 12.081], [6.982, 8.707, 7.641], [5.445, 3.518, 6.47], [9.229, 7.148, 12.884], [4.716, 0.785, 11.375], [2.313, 3.588, 6.103], [0.058, 5.784, 7.878], [4.694, 6.354, 9.446], [0.748, 5.567, 12.599], [0.138, 5.9, 6.264], [1.889, 1.726, 8.335], [5.315, 8.055, 13.704], [4.656, 7.613, 8.445], [1.544, 7.046, 9.512], [9.306, 5.598, 16.374], [7.786, 3.866, 9.891], [2.177, 0.62, 5.659], [10.296, 10.442, 8.941], [6.254, 4.043, 12.117], [1.262, 8.45, 12.339], [8.26, 2.093, 11.647], [8.821, 9.131, 5.582], [3.919, 3.954, 6.012], [5.776, 3.847, 8.059], [0.394, 7.495, 5.914], [2.238, 0.575, 7.268], [6.264, 9.827, 5.399], [5.724, 10.012, 11.382], [7.304, 8.705, 6.027], [3.199, 1.354, 11.181], [0.33, 5.963, 9.424], [7.037, 1.396, 15.383], [8.857, 0.198, 9.708], [6.144, 5.815, 9.796], [3.745, 6.395, 10.834], [2.55, 5.805, 9.868], [7.601, 5.665, 6.11], [6.919, 4.729, 8.863], [8.596, 0.537, 11.293], [5.156, 8.843, 12.302], [7.612, 5.646, 7.732], [3.604, 5.354, 8.712], [9.173, 5.46, 5.663], [10.488, 1.092, 14.97], [2.057, 3.175, 7.651], [10.387, 9.056, 6.07], [0.742, 9.659, 9.99], [5.102, 0.3, 6.056], [5.654, 4.875, 13.427], [5.566, 8.991, 8.405], [1.322, 4.738, 10.065], [0.894, 9.817, 11.602], [7.717, 3.606, 11.514], [7.103, 7.134, 5.572], [4.037, 4.617, 13.755], [1.957, 2.213, 5.237], [9.682, 5.856, 12.051], [1.336, 4.87, 5.753], [5.828, 9.456, 9.885], [7.988, 6.523, 16.094], [3.068, 2.779, 11.925], [9.622, 6.19, 10.444], [2.871, 1.562, 9.604], [7.256, 10.302, 11.824], [4.593, 2.47, 18.273], [5.138, 9.399, 19.963], [4.934, 6.585, 20.086], [1.537, 6.885, 22.213], [4.129, 6.377, 17.214], [9.098, 6.939, 20.013], [8.536, 5.52, 23.688], [10.287, 4.22, 23.317], [5.039, 1.636, 22.216], [5.039, 5.517, 23.685], [9.892, 4.986, 19.751], [10.704, 1.182, 17.562], [10.423, 0.529, 19.553], [3.137, 8.167, 16.446], [6.785, 9.469, 23.315], [6.789, 4.224, 23.316], [5.756, 6.509, 13.32], [6.654, 0.305, 19.591], [6.785, 7.997, 21.923], [0.309, 3.397, 18.954], [1.536, 1.635, 22.217], [1.388, 6.414, 19.915], [1.535, 8.325, 23.738], [8.534, 0.267, 23.692], [5.559, 7.937, 18.533], [10.586, 7.805, 18.902], [10.284, 9.471, 23.316], [3.288, 2.746, 21.931], [10.287, 2.747, 21.929], [8.534, 8.326, 23.735], [5.04, 3.077, 23.742], [2.294, -0.257, 16.29], [1.182, 9.245, 19.868], [2.373, 6.598, 15.206], [3.304, 8.095, 18.668], [5.033, 0.267, 23.688], [10.287, 7.996, 21.926], [3.286, 7.998, 21.926], [6.085, 1.094, 17.73], [8.536, 6.885, 22.21], [3.198, 5.877, 19.154], [4.786, 3.402, 16.367], [5.036, 6.885, 22.211], [3.288, 4.22, 23.318], [1.715, 1.222, 20.108], [1.537, 5.516, 23.686], [3.991, 8.304, 14.549], [6.414, 4.933, 19.597], [6.806, 6.381, 18.43], [1.051, 8.197, 17.086], [10.548, 9.914, 16.44], [4.365, 4.193, 19.326], [8.537, 3.078, 23.742], [8.518, 1.12, 20.029], [10.284, 5.468, 21.73], [2.112, 0.363, 11.861], [8.537, 1.634, 22.217], [5.126, 1.609, 20.086], [1.536, 3.074, 23.745], [3.279, 0.219, 21.731], [9.717, 9.526, 18.336], [3.287, 5.47, 21.731], [10.282, 0.218, 21.732], [3.098, 9.91, 19.854], [5.036, 8.325, 23.739], [6.784, 0.219, 21.731], [0.984, 7.252, 13.931], [3.556, 0.431, 18.187], [1.534, 0.266, 23.69], [6.788, 5.469, 21.728], [6.789, 2.747, 21.928], [3.285, 9.472, 23.316], [10.17, 6.155, 15.111], [8.563, 9.507, 15.988], [3.426, 4.854, 15.965], [2.757, 0.731, 17.103], [2.62, 2.088, 17.014], [7.084, 9.311, 18.276], [0.772, 3.122, 17.123], [10.476, 8.753, 14.694], [6.628, 8.682, 14.501], [0.5, 2.579, 13.018], [8.23, 4.188, 20.016], [5.026, 8.945, 16.8], [8.533, 7.853, 14.736], [6.918, 3.165, 16.181], [10.032, 5.92, 17.81], [0.192, 1.759, 13.933], [2.261, 4.635, 17.616], [6.665, 10.132, 16.344], [6.515, 3.483, 18.164], [1.796, 3.819, 15.076], [9.121, 3.958, 16.373], [2.074, 3.958, 13.125], [6.573, 4.401, 14.654]]}, "run_times": ["melt and quench of 2 cells with the learned potential PET-MAD, 64 runs (167 atoms): 2,121 to 6,222 s each on 4 vCPUs (AMD EPYC, Intel Xeon).", "r²SCAN relaxation, 128 runs (167 atoms): 126 to 1,137 s each on 16 vCPUs (AMD EPYC, Intel Xeon).", "HSE06 single point, 4 runs (167 atoms): 639 to 1,405 s each on 16 vCPUs (AMD EPYC, Intel Xeon)."]}